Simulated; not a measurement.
{"material": "amorphous SiO₂/largely crystalline HfO₂ with an oxide layer of 75% La and 25% B", "family": "dipole layers between amorphous silica and largely crystalline hafnia", "design": {"dopant": "B", "codopant": "La", "share": 75}, "added_cations_1e14_per_cm2": {"B": 1.81, "La": 5.44}, "method": "Learned potentials made this structure. NEP89 quenched the two films, and PET-MAD relaxed them, and then, with every mass set to 25 u, melted the middle of the stack at 5000 K, held it at 3200 K for 4.5 ps, cooled it to 1400 K in 9 ps and then to 100 K, and relaxed it. r²SCAN at 500 eV (PAW, Γ point, dipole correction) then relaxed it for up to 12 steps, towards 0.12 eV/Å. Atoms tagged 0 stayed where the potentials put them, and those tagged 2 moved as one body. The undoped stacks' and crystalline oxides' values were calculated beforehand in the DFT code, with the same PAW files. A threshold shift is the vacuum step of a blank, which is the same stack with a layer of HfO₂, less this stack's.", "check_against_measurements": "This method missed its check: for six elements, differences between mean shifts were 0.32 V off, where 0.25 was allowed and predicting no change gives 0.44. That supports a large change's direction, and not its size. The other quantities are unchecked.", "limits": "There is no silicon channel, gate metal or fixed charge, and the layer was put at the interface by hand. The potentials have no explicit long-range electrostatics. PET-MAD's energies favour large dipoles more than r²SCAN's do, so it probably exaggerates differences between layers. The slab's free faces can set its gap. The melt's height is fixed by an assumed volume for each oxide, which the added thickness mostly repeats.", "note": "This is one small glass. Its step scatters from glass to glass by 0.6 to 1.2 V, depending on the layer, so only the mean of many is a prediction. A state's shares are as the DFT code divides it among the atoms, and another division would give other shares.", "zero_of_the_shifts": "The blank only adds HfO₂ to HfO₂, which should shift nothing, yet its vacuum step lies 0.26 ± 0.05 V from that of the stack with no layer, for an unknown cause. So the zero of these shifts is unsure by about that much, and those from the blank were mostly more negative than the measured ones.", "threshold_shift_of_all_cells_V": {"mean": -0.609, "standard_error": 0.068, "cells": 127, "mean_from_the_stack_with_no_layer": -0.345}, "r2SCAN": {"vacuum_step_hafnia_less_silica_eV": -1.843, "slab_gap_eV": 3.628, "highest_filled_state_shares": {"O": 0.95, "Si": 0.01, "Hf": 0.02, "La": 0.02, "B": 0.0}, "lowest_empty_state_shares": {"O": 0.44, "Si": 0.0, "Hf": 0.56, "La": 0.0, "B": 0.0}, "threshold_shift_V": 0.168, "largest_force_left_eV_per_angstrom": 0.116, "dopants": {"B": {"effective_coordination_number": 2.98, "oxygen_bond_angstrom": 1.36, "share_of_its_oxygens_on_Si": 0.67, "share_of_its_oxygens_on_Hf": 0.17}, "La": {"effective_coordination_number": 5.35, "oxygen_bond_angstrom": 2.434, "share_of_its_oxygens_on_Si": 0.31, "share_of_its_oxygens_on_Hf": 0.65}}, "Si_O_Si_bridges": 43, "oxygens_on_one_Si": 10, "O_O_bonds": 0}, "structure_from_the_learned_potentials": {"cell_angstrom": [10.5, 10.5, 30.0], "elements": "O O O Si O O O Si Si Si O O O O Si O O O O O O O O O O Si Si O O O Si Si O Si O O Si O O O Si Si Si O Si O O Si O O O O O O O O Si O Si O O Si Si O Si O Si Si O Si O O O Hf O O Hf O O Hf O O O Hf O O Hf Hf Hf O O Hf Hf O O O Hf Hf O O O O O O O Hf O Hf Hf Hf O O O O O O O Hf O O Hf O O Hf O Hf O O O Hf Hf O Hf O O O O O O O O Hf Hf O La O B La O O O O O O O La La O O O O La B La", "tags": "10011101101011011000001010011010111000100000101001110010001011000011011122122111111212222111221121222212211112121222111122112111111121211222212111111111111111111111", "positions_angstrom": [[6.055, 3.183, 14.207], [8.244, 7.063, 5.477], [1.873, 1.411, 7.296], [2.016, 3.373, 11.685], [1.286, 4.72, 12.396], [2.156, 6.332, 10.526], [1.326, 9.439, 7.565], [6.407, 4.978, 10.913], [10.001, 2.721, 9.94], [7.905, 9.722, 8.772], [8.536, 2.828, 13.429], [9.821, 8.393, 6.755], [4.116, 8.05, 11.376], [2.614, 2.469, 12.823], [4.308, 3.884, 6.685], [9.25, 0.14, 15.99], [5.72, 3.585, 10.394], [9.495, 9.501, 9.102], [7.973, 9.884, 5.562], [5.726, 4.216, 5.962], [7.394, 2.097, 5.829], [3.8, 10.243, 7.79], [9.48, 0.499, 13.264], [7.485, 3.846, 7.878], [7.323, 5.662, 9.751], [7.238, 3.66, 6.266], [0.405, 1.994, 7.045], [0.905, 2.722, 10.711], [0.668, 9.541, 14.566], [1.698, 5.361, 8.032], [1.718, 8.687, 13.679], [2.68, 9.256, 8.413], [3.18, 3.91, 10.683], [3.462, 9.517, 11.352], [9.022, 1.846, 10.903], [7.784, 0.582, 7.891], [1.443, 4.853, 6.501], [3.001, 4.612, 5.991], [5.147, 6.438, 16.58], [8.394, 4.509, 5.487], [8.338, 4.94, 8.736], [3.43, 1.327, 7.686], [1.965, 6.646, 8.971], [0.536, 7.417, 9.028], [6.361, 10.172, 11.508], [4.382, 4.26, 8.289], [9.401, 4.207, 9.734], [0.031, 8.687, 8.158], [7.431, 8.528, 7.734], [2.571, 9.672, 9.997], [8.996, 9.819, 19.913], [3.479, 6.167, 12.69], [0.649, 3.451, 6.409], [0.347, 5.81, 5.698], [6.96, 9.927, 10.03], [4.195, 2.248, 6.598], [9.213, 5.822, 6.013], [9.158, 5.789, 7.64], [7.35, 3.991, 13.722], [9.852, 1.128, 6.165], [2.796, 8.106, 14.741], [10.264, 0.421, 14.718], [8.248, 0.815, 6.338], [3.086, 7.684, 8.352], [8.273, 8.459, 6.318], [10.147, 2.132, 8.441], [1.945, 6.18, 12.125], [4.283, 3.378, 9.648], [3.798, 1.894, 9.158], [8.567, 1.526, 12.422], [1.124, 7.383, 12.854], [5.322, 6.108, 11.204], [9.177, 0.95, 22.247], [5.253, 9.787, 22.948], [3.658, 8.946, 17.179], [3.979, 2.644, 24.146], [5.452, 6.107, 22.635], [9.812, 3.984, 17.516], [9.508, 7.824, 21.699], [3.052, 4.742, 20.199], [3.344, 2.702, 20.106], [6.57, 4.369, 18.607], [1.175, 9.685, 20.524], [2.873, 7.67, 23.892], [8.768, 5.719, 19.764], [1.085, 4.32, 22.453], [5.346, 2.574, 22.605], [7.807, 0.907, 23.784], [0.415, 6.316, 22.435], [2.477, 9.682, 12.63], [6.139, 2.5, 20.47], [7.485, 0.704, 20.324], [2.633, 4.323, 23.755], [3.434, 9.625, 24.341], [8.936, 3.8, 21.954], [7.227, 6.744, 21.607], [0.014, 2.518, 22.712], [5.066, 9.596, 18.427], [6.052, 8.056, 23.437], [6.901, 5.895, 24.133], [3.839, 4.227, 22.11], [6.367, 4.293, 22.228], [6.225, 7.79, 18.867], [8.767, 9.428, 23.746], [1.178, 8.265, 22.983], [5.013, 2.62, 18.649], [0.244, 6.219, 16.374], [7.935, 7.893, 20.015], [7.597, 4.132, 20.328], [8.028, 7.529, 23.307], [8.854, 7.665, 18.079], [9.175, 2.577, 24.265], [1.079, 1.156, 18.449], [1.502, 2.653, 24.318], [1.603, 6.079, 24.196], [1.157, 0.661, 22.777], [3.742, 9.511, 20.052], [10.227, 5.955, 18.269], [6.162, 9.429, 16.56], [8.673, 2.462, 19.674], [10.264, 9.757, 22.184], [3.906, 7.697, 22.234], [0.969, 7.607, 18.722], [5.303, 5.964, 18.527], [6.19, 10.464, 24.523], [4.537, 9.093, 15.353], [6.709, 9.367, 20.939], [3.372, 6.717, 18.901], [6.541, 0.616, 18.608], [2.412, 8.002, 20.139], [0.089, 2.816, 19.01], [6.769, 8.839, 12.29], [7.939, 4.221, 23.631], [8.073, 8.177, 14.185], [6.47, 0.846, 22.219], [1.919, 6.317, 21.106], [3.94, 4.347, 18.337], [6.7, 2.66, 24.114], [9.331, 5.953, 23.643], [3.856, 0.848, 22.27], [4.058, 5.935, 24.154], [2.478, 0.863, 19.988], [2.732, 1.044, 23.916], [5.376, 2.427, 16.73], [3.757, 2.711, 14.759], [1.124, 4.606, 19.227], [4.334, 6.782, 11.793], [7.417, 7.026, 15.958], [4.974, 5.686, 20.554], [0.816, 2.181, 20.8], [8.056, 4.952, 14.816], [7.059, 0.924, 12.29], [4.722, 0.431, 14.788], [3.918, 0.894, 18.494], [0.591, 1.764, 15.033], [10.34, 9.569, 17.926], [6.836, 1.108, 15.757], [7.22, 4.721, 12.27], [4.763, 10.489, 11.428], [5.748, 7.92, 14.215], [2.296, 4.385, 15.494], [2.677, 6.383, 16.498], [6.906, 8.328, 13.549], [0.008, 4.053, 15.192]]}, "structure_after_r2SCAN": {"cell_angstrom": [10.5, 10.5, 30.0], "elements": "O O O Si O O O Si Si Si O O O O Si O O O O O O O O O O Si Si O O O Si Si O Si O O Si O O O Si Si Si O Si O O Si O O O O O O O O Si O Si O O Si Si O Si O Si Si O Si O O O Hf O O Hf O O Hf O O O Hf O O Hf Hf Hf O O Hf Hf O O O Hf Hf O O O O O O O Hf O Hf Hf Hf O O O O O O O Hf O O Hf O O Hf O Hf O O O Hf Hf O Hf O O O O O O O O Hf Hf O La O B La O O O O O O O La La O O O O La B La", "tags": "10011101101011011000001010011010111000100000101001110010001011000011011122122111111212222111221121222212211112121222111122112111111121211222212111111111111111111111", "positions_angstrom": [[6.079, 3.078, 13.984], [8.244, 7.063, 5.477], [1.873, 1.411, 7.296], [2.053, 3.288, 11.623], [1.321, 4.613, 12.379], [2.145, 6.275, 10.507], [1.326, 9.439, 7.565], [6.478, 4.928, 10.91], [9.989, 2.693, 9.936], [7.905, 9.722, 8.772], [8.616, 2.639, 13.423], [9.821, 8.393, 6.755], [4.145, 7.949, 11.313], [2.627, 2.303, 12.694], [4.308, 3.884, 6.685], [9.409, -0.024, 15.984], [5.751, 3.562, 10.369], [9.495, 9.501, 9.102], [7.973, 9.884, 5.562], [5.726, 4.216, 5.962], [7.394, 2.097, 5.829], [3.8, 10.243, 7.79], [9.568, 0.321, 13.241], [7.485, 3.846, 7.878], [7.31, 5.681, 9.723], [7.238, 3.66, 6.266], [0.405, 1.994, 7.045], [0.92, 2.704, 10.646], [0.72, 9.315, 14.592], [1.698, 5.361, 8.032], [1.766, 8.503, 13.666], [2.68, 9.256, 8.413], [3.214, 3.906, 10.675], [3.485, 9.418, 11.347], [9.07, 1.743, 10.898], [7.784, 0.582, 7.891], [1.443, 4.853, 6.501], [3.001, 4.612, 5.991], [5.31, 6.021, 16.309], [8.394, 4.509, 5.487], [8.338, 4.94, 8.736], [3.43, 1.327, 7.686], [1.965, 6.646, 8.971], [0.536, 7.417, 9.028], [6.371, 10.066, 11.5], [4.382, 4.26, 8.289], [9.362, 4.171, 9.752], [0.031, 8.687, 8.158], [7.431, 8.528, 7.734], [2.589, 9.643, 10.008], [9.23, 9.357, 19.739], [3.476, 6.11, 12.678], [0.649, 3.451, 6.409], [0.347, 5.81, 5.698], [6.944, 9.928, 10.009], [4.195, 2.248, 6.598], [9.213, 5.822, 6.013], [9.158, 5.789, 7.64], [7.428, 3.834, 13.611], [9.852, 1.128, 6.165], [2.827, 7.887, 14.72], [10.381, 0.233, 14.683], [8.248, 0.815, 6.338], [3.086, 7.684, 8.352], [8.273, 8.459, 6.318], [10.147, 2.132, 8.441], [1.958, 6.082, 12.092], [4.312, 3.368, 9.639], [3.798, 1.894, 9.158], [8.647, 1.353, 12.405], [1.104, 7.253, 12.83], [5.435, 6.024, 11.388], [9.378, 0.473, 21.93], [5.454, 9.31, 22.631], [3.907, 8.446, 17.18], [4.18, 2.167, 23.828], [5.653, 5.63, 22.318], [10.036, 3.587, 17.25], [9.715, 7.344, 21.398], [3.267, 4.278, 19.897], [3.568, 2.235, 19.813], [6.797, 3.854, 18.288], [1.384, 9.204, 20.184], [3.073, 7.193, 23.574], [8.95, 5.293, 19.468], [1.286, 3.843, 22.135], [5.547, 2.097, 22.288], [8.007, 0.43, 23.466], [0.616, 5.839, 22.118], [2.499, 9.525, 12.634], [6.384, 2.037, 20.196], [7.741, 0.311, 19.995], [2.833, 3.846, 23.437], [3.634, 9.148, 24.023], [9.137, 3.326, 21.641], [7.407, 6.357, 21.29], [0.215, 2.041, 22.395], [5.421, 9.144, 18.36], [6.253, 7.578, 23.12], [7.102, 5.418, 23.815], [4.04, 3.75, 21.792], [6.568, 3.816, 21.911], [6.553, 7.194, 18.477], [8.967, 8.951, 23.428], [1.379, 7.788, 22.665], [5.251, 2.15, 18.36], [0.397, 5.855, 16.107], [8.172, 7.444, 19.687], [7.811, 3.669, 20.004], [8.228, 7.052, 22.989], [9.143, 7.278, 17.836], [9.376, 2.1, 23.948], [1.389, 0.703, 18.147], [1.702, 2.176, 24.0], [1.804, 5.601, 23.879], [1.357, 0.184, 22.46], [3.975, 9.053, 19.902], [10.439, 5.502, 17.993], [6.338, 9.007, 16.436], [8.921, 2.025, 19.346], [10.465, 9.28, 21.866], [4.107, 7.22, 21.916], [1.257, 7.112, 18.409], [5.524, 5.445, 18.209], [6.391, 9.987, 24.206], [4.649, 8.686, 15.305], [6.73, 8.987, 20.287], [3.62, 6.182, 18.686], [6.836, 0.284, 18.264], [2.68, 7.53, 19.86], [0.355, 2.353, 18.67], [6.76, 8.679, 12.18], [8.14, 3.744, 23.313], [8.044, 8.33, 14.172], [6.67, 0.369, 21.901], [2.152, 5.855, 20.841], [4.152, 3.86, 18.038], [6.901, 2.182, 23.796], [9.532, 5.476, 23.325], [4.057, 0.371, 21.952], [4.258, 5.458, 23.837], [2.739, 0.389, 19.738], [2.933, 0.566, 23.599], [5.545, 1.978, 16.45], [3.908, 2.334, 14.59], [1.345, 4.15, 18.948], [4.386, 6.714, 11.831], [7.569, 6.823, 15.814], [5.248, 5.178, 20.253], [1.008, 1.713, 20.485], [8.144, 4.801, 14.688], [7.135, 0.748, 12.335], [4.848, -0.024, 14.65], [4.23, 0.384, 18.314], [0.77, 1.531, 14.934], [10.672, 9.126, 17.71], [7.032, 0.601, 15.534], [7.431, 4.552, 12.143], [4.778, 10.403, 11.461], [5.824, 7.594, 14.051], [2.464, 4.028, 15.298], [2.859, 5.981, 16.321], [6.919, 8.214, 13.454], [0.182, 3.807, 14.886]]}, "run_times": ["melt and quench of 2 cells with the learned potential PET-MAD, 64 runs (164 atoms): 2,073 to 5,187 s each on 4 vCPUs (AMD EPYC, Intel Xeon).", "r²SCAN relaxation, 127 runs (164 atoms): 141 to 1,256 s each on 16 vCPUs (AMD EPYC, Intel Xeon).", "HSE06 single point, 4 runs (164 atoms): 614 to 1,033 s each on 16 vCPUs (Intel Xeon)."]}